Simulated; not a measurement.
{"formula": "C11H16NO5P", "space_group": "P2_1", "property": "refractive index and optical absorption", "method": {"name": "r²SCAN+rVV10 by independent particles, moved to HSE06's gap, without excitons, local fields, phonons or spin–orbit coupling", "program": "dft", "known_error": "In our tests on 54 crystals with direct gaps over 1.2 eV, it missed the refractive index measured below the gap by 3% on average, while Abbe numbers were about a quarter too high, and absorption near the edge was often only half the measured."}, "notes": ["Local fields would lower the index and the absorption most for light polarised perpendicular to its chains.", "Coordinates of k are in the reciprocal axes of the conventional cell.", "The remaining notes are on the crystal's structure and ground state.", "The gap in r²SCAN+rVV10 is typically 20 to 30% too narrow, by our tests."], "caution": "The crystal's structure or ground state is in some doubt; see the notes after the results.", "structure": {"cell": {"a": 6.045, "b": 6.536, "c": 15.873, "beta": 96.89}, "sites": [["C", "2a", -0.0236, 0, 0.1508], ["C", "2a", 0.0605, 0.3145, 0.8911], ["C", "2a", 0.098, 0.7368, 0.0606], ["C", "2a", 0.1711, 0.1118, 0.1456], ["C", "2a", 0.1922, 0.4757, 0.6197], ["C", "2a", 0.2057, 0.3129, 0.1911], ["C", "2a", 0.2941, 0.2889, 0.2861], ["C", "2a", 0.2936, 0.8455, 0.0556], ["C", "2a", 0.3297, 0.0314, 0.0979], ["C", "2a", 0.3715, 0.6376, 0.6161], ["C", "2a", 0.4621, 0.7194, 0.704], ["H", "2a", 0.0478, 0.3963, 0.1856], ["H", "2a", 0.1476, 0.5602, 0.8117], ["H", "2a", 0.2132, 0.2304, 0.8862], ["H", "2a", 0.1399, 0.1959, 0.6653], ["H", "2a", 0.069, 0.5927, 0.0274], ["H", "2a", 0.1465, 0.8715, 0.5804], ["H", "2a", 0.196, 0.1702, 0.3135], ["H", "2a", 0.2366, 0.7395, 0.4987], ["H", "2a", 0.3219, 0.4089, 0.1609], ["H", "2a", 0.352, 0.8405, 0.7224], ["H", "2a", 0.4078, 0.9097, 0.5547], ["H", "2a", 0.4599, 0.7512, 0.3021], ["H", "2a", 0.4526, 0.594, 0.7489], ["H", "2a", 0.419, 0.7862, 0.0186], ["H", "2a", 0.4825, 0.1158, 0.0932], ["H", "2a", 0.5071, 0.5652, 0.5871], ["P", "2a", 0.2342, 0.5222, 0.3412], ["O", "2a", 0.0048, 0.4931, 0.5825], ["O", "2a", 0.0187, 0.0277, 0.6632], ["O", "2a", 0.2641, 0.3188, 0.6667], ["O", "2a", 0.3057, 0.7065, 0.2852], ["O", "2a", 0.3577, 0.5323, 0.4294], ["N", "2a", 0.2802, 0.8014, 0.5578]], "relaxed_in": "r²SCAN+rVV10", "starting_structure": "a measured one from the Crystallography Open Database"}, "values": {"refractive_index_at_long_wavelengths": 1.65, "electronic_permittivity": 2.72, "refractive_index_at_589_nm": 1.67, "refractive_index_at_589_nm_by_polarisation": {"nearly perpendicular to the ab plane": 1.62, "along b": 1.69, "at 8° from a": 1.72}, "birefringence_at_long_wavelengths": 0.091, "birefringence_at_589_nm": 0.1, "abbe_number": 36, "onset_of_direct_absorption_at_1_per_μm_eV": 5.44, "onset_above_band_gap_eV": 0.27, "onset_of_direct_absorption_at_10_per_μm_eV": 5.52, "direct_absorption_at_589_nm_per_μm": 0, "efficiency_of_an_ideal_solar_cell_0.5_μm_thick_by_direct_absorption_percent": 0.0}, "ground_state": {"method": "r²SCAN+rVV10", "program": "dft", "energy_above_hull_meV_per_atom": 134, "magnetic_order": "none"}, "notes_on_the_results": {"notes": ["Every transition is moved up by 0.77 eV, which makes the least direct gap 5.17 eV, as in HSE06. That is also its band gap.", "The transition across r²SCAN+rVV10's least direct gap, at the zone-boundary point k = (0.5, 0, −0.5), is weak: its Kane energy 2|p|²/m is 0.04 eV, as a mean over polarisations. The first transition at that point whose mean Kane energy is 1 eV or more lies 0.47 eV higher.", "Some polarisation reaches 1 per μm at 5.18 eV, and at 5.53 eV all of them do, a spread of 0.35 eV. The first polarisation lies along b and the last at 20° from c, 90° apart. In between, the strongest absorption falls back to 1.1 per μm, at 5.40 eV.", "Up to 12 eV, the mean ε₂, smoothed, has peaks of 4.2 at 6.1 eV and 1.2 at 7.8 eV.", "The onsets share the error of HSE06's gap. In our tests on crystals other than halides to which it gave 4 to 6 eV, HSE06 missed 14 measured band gaps by 0.4 eV on average, nearly always too narrow, and 28 edges of absorption by as much, either way.", "The remaining notes are on the crystal's structure and ground state.", "The crystal's relaxation moved far from the starting structure."]}, "run_times": {"this_property": ["HSE06 single point with band energies (68 atoms, 12 k-points, bands at 6 k-points): 71 s on 16 vCPUs (AMD EPYC).", "r²SCAN+rVV10 single point with independent-particle optics, 2 runs (68 atoms, 32 k-points): 42 s (1 k-point for the optics, 100 empty bands) and 6.5 min (156 empty bands) on 16 vCPUs (AMD EPYC).", "Together these used 2.2 vCPU-hours."]}}